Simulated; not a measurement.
{"formula": "ZnGa2O4", "space_group": "Fd-3m", "property": "the elastic constants, and the bulk, shear and Young's moduli", "method": {"name": "small strains, starting from the crystal as relaxed in r²SCAN+D4", "program": "our DFT code", "run_in": "r²SCAN+D4", "as_run": ["Our DFT code strained the relaxed crystal, in r²SCAN+D4."], "in_general": "The cell is strained slightly along each independent direction, its atoms are relaxed, and the elastic constants are read from the stresses, in the ground state's own method and magnetic order. The moduli are Hill's means for a dense polycrystal at 0 K. They say how a perfect crystal gives at first, and nothing of when it yields or breaks. Our DFT code, VASP or ABINIT gives the forces and stresses, and our own scripts fit the constants to them. Outside our DFT code they also relax the atoms, and they correct VASP's stress for its cutoff."}, "notes": ["Our DFT code strained the relaxed crystal, in r²SCAN+D4."], "structure": {"origin_choice": 2, "cell": {"a": 8.304}, "sites": [["Zn", "8a", 0.125, 0.125, 0.125], ["Ga", "16d", 0.5, 0.5, 0.5], ["O", "32e", 0.2615, 0.2615, 0.2615]], "relaxed_in": "r²SCAN+D4", "starting_structure": "a calculated one from the Materials Project"}, "values": {"bulk_modulus_in_GPa": 202, "shear_modulus_in_GPa": 88, "Young's_modulus_in_GPa": 230}, "notes_on_the_results": {"notes": ["Elastic constants in GPa (atoms relaxed under strains of about 1%): C₁₁ = 276, C₁₂ = 165, C₄₄ = 120.", "A polycrystal, by Hill's mean: bulk modulus 202 GPa, shear modulus 87.8 GPa, Young's modulus 230 GPa, Poisson's ratio 0.31.", "A scan of these strained cells with the program dftd4 found no sharp step in D4."]}, "run_times": {"this_calculation": ["Our DFT code, r²SCAN+D4 relaxation in a fixed cell for the elastic constants, 2 runs (14 atoms, 5×5×5 k-mesh): 18 s (4 steps) and 27 s (5 steps) on 16 vCPUs (AMD EPYC).", "Our DFT code, r²SCAN+D4 relaxation in a fixed cell for the elastic constants (14 atoms, 5×5×5 k-mesh, 1 step): 7 s on 4 vCPUs (Intel Xeon).", "dftd4, D4 dispersion coefficients under strain (14 atoms): 1 s on 4 vCPUs (Intel Xeon).", "Together these used 13 vCPU-minutes."]}}